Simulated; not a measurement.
{"formula": "C12H13BN8", "space_group": "P2_1", "property": "refractive index and optical absorption", "method": {"name": "r²SCAN+rVV10 by independent particles, moved to HSE06's gap, without excitons, local fields, phonons or spin–orbit coupling", "program": "dft", "known_error": "In our tests on three crystals of molecules or rare-gas atoms the refractive index was 6 to 9% too high, partly because their relaxed cells are denser than the measured ones."}, "notes": ["The onsets rest on HSE06's gap, which is too narrow in such crystals, and leave out excitons, which lower a real edge and so take back much of that error, or reverse it. In our two tests, that gap lay 0.3 and 0.4 eV above the measured edge of absorption.", "Coordinates of k are in the reciprocal axes of the conventional cell.", "The remaining notes are on the crystal's structure and ground state.", "In a crystal of molecules, the gap in r²SCAN+rVV10 was typically 35 to 45% narrower than by G₀W₀ in our tests."], "structure": {"cell": {"a": 6.997, "b": 9.891, "c": 9.122, "beta": 93.89}, "sites": [["C", "2a", -0.001, 0, 0.2165], ["C", "2a", 0.0265, 0.0257, 0.6062], ["C", "2a", 0.0769, 0.2923, 0.8154], ["C", "2a", 0.0691, 0.4382, 0.191], ["C", "2a", 0.1251, 0.9092, 0.6402], ["C", "2a", 0.1579, 0.9256, 0.2604], ["C", "2a", 0.3445, 0.6857, 0.0028], ["C", "2a", 0.3688, 0.6279, 0.542], ["C", "2a", 0.387, 0.2606, 0.4475], ["C", "2a", 0.4111, 0.0459, 0.9837], ["C", "2a", 0.4697, 0.2681, 0.5874], ["C", "2a", 0.4883, 0.0471, 0.851], ["H", "2a", -0.0176, 0.1089, 0.2174], ["H", "2a", 0.0387, 0.0974, 0.5185], ["H", "2a", 0.1543, 0.2001, 0.8415], ["H", "2a", 0.1466, 0.4266, 0.0933], ["H", "2a", 0.2359, 0.8627, 0.5807], ["H", "2a", 0.2354, 0.7538, 0.9563], ["H", "2a", 0.2618, 0.5564, 0.5718], ["H", "2a", 0.2966, 0.957, 0.3067], ["H", "2a", 0.2599, 0.3106, 0.401], ["H", "2a", 0.2895, -0.0071, 0.0215], ["H", "2a", 0.4272, 0.3231, 0.6821], ["H", "2a", 0.4464, -0.0054, 0.7507], ["H", "2a", 0.5003, 0.6511, 0.8136], ["B", "2a", 0.2324, 0.6647, 0.2695], ["N", "2a", 0.0656, 0.8553, 0.7683], ["N", "2a", 0.1002, 0.5435, 0.2862], ["N", "2a", 0.1092, 0.7915, 0.2399], ["N", "2a", 0.1487, 0.4152, 0.8306], ["N", "2a", 0.3594, 0.6361, 0.1395], ["N", "2a", 0.373, 0.6834, 0.4064], ["N", "2a", 0.483, 0.6338, 0.9274], ["N", "2a", 0.4898, 0.1724, 0.367]], "relaxed_in": "r²SCAN+rVV10", "starting_structure": "a measured one from the Crystallography Open Database"}, "values": {"refractive_index_at_long_wavelengths": 1.73, "electronic_permittivity": 2.99, "refractive_index_at_589_nm": 1.76, "refractive_index_at_589_nm_by_polarisation": {"along b": 1.75, "at 21° from a": 1.76, "at 25° from c": 1.77}, "birefringence_at_long_wavelengths": 0.018, "birefringence_at_589_nm": 0.019, "abbe_number": 34, "onset_of_direct_absorption_at_1_per_μm_eV": 5.23, "onset_above_band_gap_eV": 0.07, "onset_of_direct_absorption_at_10_per_μm_eV": 5.64, "direct_absorption_at_589_nm_per_μm": 0, "efficiency_of_an_ideal_solar_cell_0.5_μm_thick_by_direct_absorption_percent": 0.0}, "ground_state": {"method": "r²SCAN+rVV10", "program": "dft", "energy_above_hull_meV_per_atom": 185, "magnetic_order": "none"}, "notes_on_the_results": {"notes": ["Every transition is moved up by 0.89 eV, which makes the least direct gap 5.17 eV, as in HSE06. That is also its band gap, to within 0.02 eV.", "The transition across r²SCAN+rVV10's least direct gap, at the zone-boundary point k = (0.5, 0, −0.5), is weak: its Kane energy 2|p|²/m is 0.03 eV, as a mean over polarisations. The first transition at that point whose mean Kane energy is 1 eV or more lies 0.70 eV higher.", "The polarisations' onsets lie close together: their spread, from where one reaches 1 per μm to where all do, is 0.06 eV.", "Up to 12 eV, the mean ε₂, smoothed by 0.1 eV, has peaks of 4.0 at 6.3 eV, 4.5 at 7.2 eV and 3.1 at 8.0 eV."]}, "run_times": {"this_property": ["HSE06 single point with band energies (68 atoms, 12 k-points, bands at 8 k-points): 78 s on 16 vCPUs (Intel Xeon).", "r²SCAN+rVV10 single point with independent-particle optics (68 atoms, 36 k-points, 261 bands, k·p interpolation between the k-points): 41 s on 16 vCPUs (AMD EPYC).", "r²SCAN+rVV10 single point with independent-particle optics (68 atoms, 36 k-points, 1 k-point for the optics, 100 empty bands): 36 s on 16 vCPUs (AMD EPYC).", "Together these used 41 vCPU-minutes."]}}